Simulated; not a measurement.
{"formula": "NaSF5", "space_group": "Pnma", "property": "band gap", "method": {"name": "HSE06, without phonons or spin–orbit coupling, but for the values that name the coupling", "program": "dft"}, "notes": ["HSE06's band edges were sought on its k-mesh, at points where the ground state's bands lie at or near their edges, and where its own levels pointed to a narrower gap. So a place that symmetry doesn't fix is usually taken from those bands, and is only rough.", "Coordinates of k are in the reciprocal axes of the conventional cell."], "structure": {"cell": {"a": 9.467, "b": 5.63, "c": 7.345}, "sites": [["Na", "4c", 0.0072, 0.25, 0.1594], ["S", "4c", 0.2741, 0.25, 0.8753], ["F", "4c", 0.3156, 0.25, 0.0862], ["F", "8d", 0.1017, 0.5369, 0.3502], ["F", "8d", 0.146, 0.027, 0.948]], "relaxed_in": "r²SCAN", "starting_structure": "a guess, made by putting other elements into another crystal's structure, and relaxing or resizing it with learned potentials"}, "values": {"band_gap_eV": 7.05, "gap_type": "indirect, but nearly direct", "valence_top_at": "near k = (0, 0.22, 0)", "conduction_bottom_at": "near k = (0, 0, 0.25)", "least_direct_gap_eV": 7.06, "least_direct_gap_at": "Γ", "band_gap_with_spin_orbit_eV": 7.05}, "ground_state": {"method": "r²SCAN", "program": "dft", "energy_above_hull_meV_per_atom": 60, "band_gap_eV": 5.81, "magnetic_order": "none"}, "notes_on_the_results": {"notes": ["Spin–orbit coupling doesn't change the gap in r²SCAN on this structure, and so is taken not to change HSE06's."], "on_the_method": {"known_error": "In our tests on 19 halides to which it gave over 6 eV, HSE06 was 2 eV narrower than the measured gap on average."}}, "run_times": {"this_property": ["HSE06 single point with band energies (28 atoms, 18 k-points, bands at 8 k-points): 19 s on 16 vCPUs (AMD EPYC).", "r²SCAN+SOC single point with band energies (28 atoms, 24 k-points, with a search for the band edges over many further k-points): 29 s on 16 vCPUs (Intel Xeon).", "Together these used 13 vCPU-minutes.", "Of these, the runs added for a study of the band edges with spin–orbit coupling (methods run: r²SCAN+SOC) used 7.7 vCPU-minutes.", "A calculation may also rest on runs that weren't added for it."]}}